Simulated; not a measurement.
{"formula": "Li3PtO4", "space_group": "P2/c", "property": "band gap", "method": {"name": "HSE06, without phonons or spin–orbit coupling", "program": "dft", "known_error": "We have no test on such magnets, and in our tests on 44 magnetic insulators of 3d metals HSE06 missed the measured gap by 0.7 eV on average."}, "notes": ["Whether the gap is direct is judged in the zone of the magnetic cell, which is twice as large as the crystal's primitive cell and folds its bands.", "HSE06 with spin–orbit coupling isn't set up here for magnets.", "Spin–orbit coupling, which is left out, may change this gap.", "The remaining notes are on the crystal's structure and ground state.", "The ground state's two gaps alone don't show whether spin–orbit coupling has inverted the bands.", "Without a U, r²SCAN can turn an insulating oxide or halide with moments into a metal.", "r²SCAN can give a metal moments that are too large, or that the real one lacks, and can choose the wrong order."], "caution": "Some of these results are doubtful; see the notes after them.", "structure": {"cell": {"a": 5.064, "b": 5.862, "c": 5.158, "beta": 110.14}, "sites": [["Li", "2e", 0, 0.0966, 0.25], ["Li", "2e", 0, 0.6369, 0.25], ["Li", "2f", 0.5, 0.8853, 0.25], ["Pt", "2f", 0.5, 0.366, 0.25], ["O", "4g", 0.2562, 0.1386, 0.0144], ["O", "4g", 0.2724, 0.3842, 0.5025]], "relaxed_in": "r²SCAN", "starting_structure": "a calculated one from the Open Quantum Materials Database"}, "values": {"band_gap_eV": 1.0, "gap_type": "indirect", "least_direct_gap_eV": 1.08, "band_gap_with_spin_orbit_eV": null, "sizes_of_the_largest_moments_within_atomic_spheres_μB": {"Pt": 0.34, "O": 0.2}}, "ground_state": {"method": "r²SCAN", "program": "dft", "energy_above_hull_meV_per_atom": 8, "band_gap_eV": 0.0, "band_gap_with_spin_orbit_eV": 0.07, "magnetic_order": "antiferromagnetic", "kind_of_order_is_decided_in_this_method": false}, "notes_on_the_results": {"notes": ["HSE06 can hold up moments and open a false gap in a compound of a 4d or 5d metal that is really a metal, as many ruthenates and molybdates are.", "The structure was relaxed as a metal's, since r²SCAN leaves it no gap.", "The remaining notes are on the crystal's structure and ground state.", "The magnetic order is undecided, since the lowest states are too close to rank with confidence."]}, "run_times": {"this_property": ["HSE06 single point with band energies, 2 runs (32 atoms, 75 k-points, bands at 5 k-points, spin-polarised): 2.9 to 3.6 min each on 16 vCPUs (Intel Xeon).", "HSE06 single point with band energies (32 atoms, 75 k-points, bands at 5 k-points, spin-polarised): 1.9 min on 32 vCPUs (Intel Xeon).", "PBEsol+U single point, 6 runs (32 atoms, 12 k-points, spin-polarised): 15 to 18 s each on 4 vCPUs (Intel Xeon), summing to 99 s.", "PBEsol+U search for the lowest filling of the orbitals (32 atoms, 12 k-points, spin-polarised, light settings): 78 s on 4 vCPUs (Intel Xeon).", "Together these used 2.9 vCPU-hours."]}}